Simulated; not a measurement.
{"formula": "La3NSe3", "space_group": "P2_1/c", "property": "band gap", "method": {"name": "HSE06, without phonons or spin–orbit coupling, but for the values that name the coupling", "program": "dft", "known_error": "In our tests on 150 semiconductors to which it gave 1 to 4 eV, HSE06 missed the measured gap by 0.3 eV on average, and was up to about 1 eV too narrow in ionic ones."}, "notes": ["HSE06's band edges were sought on its k-mesh, at points where the ground state's bands lie at or near their edges, and where its own levels pointed to a narrower gap. So a place that symmetry doesn't fix is usually taken from those bands, and is only rough.", "In our tests on 16 gaps under 4 eV, HSE06 with the coupling was 0.2 eV narrower than measured on average, and it can be 1 eV narrower in an ionic crystal.", "Coordinates of k are in the reciprocal axes of the conventional cell."], "caution": "The crystal's structure or ground state is in some doubt; see the notes after the results.", "values": {"band_gap_eV": 2.06, "gap_type": "indirect", "valence_top_at": "Γ", "conduction_bottom_at": "near k = (0.5, 0.28, 0)", "least_direct_gap_eV": 2.17, "least_direct_gap_at": "near k = (0.5, 0.33, 0)", "band_gap_with_spin_orbit_eV": 2.01}, "structure": {"cell": {"a": 7.591, "b": 13.083, "c": 9.233, "beta": 126.14}, "sites": [["La", "4e", 0.1849, 0.0726, 0.2509], ["La", "4e", 0.1976, 0.0816, 0.6726], ["La", "4e", 0.269, 0.7128, 0.2726], ["N", "4e", 0.0302, 0.571, 0.1503], ["Se", "4e", 0.2207, 0.2105, 0.9718], ["Se", "4e", 0.2972, 0.5985, 0.5821], ["Se", "4e", 0.332, 0.6089, 0.0131]], "relaxed_in": "r²SCAN+rVV10", "starting_structure": "a calculated one from the Alexandria database"}, "ground_state": {"method": "r²SCAN+rVV10", "program": "dft", "energy_above_hull_meV_per_atom": 23, "band_gap_eV": 1.6, "magnetic_order": "none"}, "notes_on_the_results": {"notes": ["The gap with spin–orbit coupling is HSE06's, less the 0.05 eV that the coupling takes from the gap in r²SCAN on this structure.", "The remaining notes are on the crystal's structure and ground state.", "The crystal lies 23 meV per atom above another structure of this formula, one built by analogy with a form of Pr₃NSe₃, in space group Pnma."]}, "run_times": {"this_property": ["HSE06 single point with band energies (28 atoms, 12 k-points, bands at 8 k-points): 61 s on 32 vCPUs (Intel Xeon).", "r²SCAN single point (28 atoms, 12 k-points): 31 s on 4 vCPUs (Intel Xeon).", "r²SCAN single point (28 atoms, 63 k-points): 18 s on 16 vCPUs (AMD EPYC).", "r²SCAN single point with band energies, 3 runs (28 atoms, 12 k-points): from 21 s (bands at 10 k-points) to 54 s (bands at 69 k-points) on 16 vCPUs (Intel Xeon), summing to 1.8 min.", "r²SCAN+SOC single point with band energies (28 atoms, 12 k-points, with a search for the band edges over many further k-points): 2.2 min on 16 vCPUs (Intel Xeon).", "Together these used 1.7 vCPU-hours.", "Of these, the runs added for a study of the band edges with spin–orbit coupling (methods run: r²SCAN, r²SCAN+SOC) used 70 vCPU-minutes.", "A calculation may also rest on runs that weren't added for it."]}}